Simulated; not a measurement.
{"formula": "CaYSi2", "space_group": "Cmcm", "property": "orbital make-up of the electronic states", "method": {"name": "r²SCAN, with Löwdin's projections of the states", "program": "our DFT code", "known_error": "In our tests on 61 crystals, our DFT code and VASP agreed within 0.05 eV on a centre and 1 point on a share nine times in ten, but another choice of orbitals often changes a share by 10 to 60% of itself, and typically moves a centre by 0.1 eV, or by 0.3 for an early metal's d and 0.7 for a metal's p."}, "notes": ["Our DFT code projects the states on free atoms' orbitals, made orthogonal by Löwdin's method, and our own script averages over energy, so counts and shares are approximate.", "A shell's centre is the mean energy of the middle 80% of its filled states, over all its element's atoms, and its marks are the means around their 10% and 90% points. Its count includes its share of the bonds, so a formally empty shell has one too.", "Energies are from the Fermi level, and states are counted down to −17 eV. A shell may have gaps between its marks, so its centre is a mean and needn't be a level. Weight in a distant band can pull a mark far out, and the centre too.", "Densities of states are of both spins, and are converged to about 5%, except beside narrow peaks and in dips. Those at the Fermi level are averaged over about 0.1 eV, so beside a steep edge they take in its tail.", "The rest of the states lies in shells that aren't named, such as most elements' outer s, or in no orbital, as between the atoms. Most metals' empty p shells aren't projected on, so their neighbours' counts and shares take in part of that weight.", "The empty d shell of Ca is projected on for the shares, and not for the counts.", "The d shells of Ca and Y are wide enough to take in part of the neighbours' states, so their weight in the filled states and at the Fermi level can be too high."], "caution": "The crystal's structure or ground state is in some doubt; see the notes after the results.", "structure": {"cell": {"a": 4.301, "b": 13.447, "c": 6.381}, "sites": [["Ca", "4c", 0, 0.2256, 0.25], ["Y", "4c", 0, 0.9515, 0.25], ["Si", "8f", 0, 0.4128, 0.5617]], "relaxed_in": "r²SCAN", "starting_structure": "a calculated one from the Alexandria database"}, "values": {"filled_shells": {"Y 4d": {"electrons_per_atom": 2.3, "centre_eV": -2.38, "lower_mark_eV": -7.5, "upper_mark_eV": -0.4}, "Si 3p": {"electrons_per_atom": 3.2, "centre_eV": -3.07, "lower_mark_eV": -6.6, "upper_mark_eV": -1.4}}, "states_at_the_fermi_level_per_eV_per_atom": 0.22, "mean_states_per_eV_per_atom_in_ranges_from_the_fermi_level": {"−1.5 to 0 eV": 0.35, "−0.3 to 0 eV": 0.29, "0 to 0.3 eV": 0.27, "0 to 1.5 eV": 0.51}, "shares_at_the_fermi_level_percent": {"Y 4d": 38, "Ca 3d": 26, "Si 3p": 20, "the rest": 16}, "states_at_the_fermi_level_per_eV_per_atom_of_its_element": {"Ca 3d": 0.22, "Y 4d": 0.33, "Si 3p": 0.086}}, "ground_state": {"method": "r²SCAN", "program": "our DFT code", "energy_above_hull_meV_per_atom": 35, "magnetic_order": "antiferromagnetic"}, "notes_on_the_results": {"notes": ["Within 1.5 eV of the Fermi level the density of states, per eV and atom and averaged over about 0.1 eV, is highest (0.81) at +0.55 eV. It stays above half of that from +0.28 to +1.28 eV. Within 1.5 eV of the Fermi level it is lowest (0.19) at +0.05 eV.", "The remaining notes are on the crystal's structure and ground state.", "Only some starts reach its moments, and DFT often gives such a metal moments that the real one lacks, so this one's may not be real."]}, "run_times": {"this_property": ["Our DFT code, r²SCAN single point with density of states, 4 runs (16 atoms, 144 k-points, 825-point k-mesh for the density of states, spin-polarised): 89 s to 2.1 min each on 16 vCPUs (Intel Xeon), summing to 7.3 min.", "Of these, the runs added for the analysis of the shells (methods run: r²SCAN) used 59 vCPU-minutes.", "Of these, the runs added for the analysis of the Fermi level (methods run: r²SCAN) used 58 vCPU-minutes.", "A calculation may also rest on runs that weren't added for it."]}}